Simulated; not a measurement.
{"formula": "Na2LaInF8", "space_group": "Pmmm", "property": "relaxed structure and formation energy", "method": {"name": "r²SCAN", "program": "dft", "known_error": "On oxides and halides in our tests, it missed measured formation enthalpies by 0.07 eV per atom and volumes by 1% on average. Its competing phases and elements may have used any of our builds. Put on one zero, their energies agreed within 0.13 meV per atom in nine of ten, but about one magnetic run in fifty ended in another state."}, "notes": ["A learned potential took the relaxation's first steps, and DFT finished it. No distortion of lower symmetry was looked for, except any that an order of spins or orbitals brings, so the crystal may be unstable against one.", "The hull is built from a list of measured and predicted phases of these elements, in the same method. Most of those were relaxed by a learned potential and then loosely by DFT, which in a few left the potential's cell as it was.", "A label such as F1 counts that element's sites, in the structure's order.", "The formation energy is relative to bcc Na, double hcp La, tetragonal In and F₂ molecules.", "Our list of phases has no other structure of this formula, so none was compared.", "The gap of a halide in r²SCAN is typically 25 to 35% too narrow, by our tests."], "structure": {"cell": {"a": 3.855, "b": 5.492, "c": 7.65}, "sites": [["Na", "2q", 0, 0, 0.271], ["La", "1f", 0.5, 0.5, 0], ["In", "1h", 0.5, 0.5, 0.5], ["F", "2m", 0, 0.2469, 0], ["F", "2n", 0, 0.2801, 0.5], ["F", "4v", 0.5, 0.2662, 0.2709]], "relaxed_in": "r²SCAN", "before_relaxation": {"source": "a calculated one from the Alexandria database", "space_group": "Pmmm", "cell": {"a": 3.899, "b": 5.589, "c": 7.748}, "sites": [["Na", "2q", 0, 0, 0.2695], ["La", "1f", 0.5, 0.5, 0], ["In", "1h", 0.5, 0.5, 0.5], ["F", "2m", 0, 0.2518, 0], ["F", "2n", 0, 0.2797, 0.5], ["F", "4v", 0.5, 0.2683, 0.2685]]}}, "values": {"formation_energy_eV_per_atom": -3.411, "energy_above_hull_meV_per_atom": 44, "cohesive_energy_eV_per_atom": 4.7, "band_gap_eV": 5.36, "gap_is_direct": false, "least_direct_gap_eV": 5.43, "density_g_per_cm3": 4.63, "volume_Å3_per_atom": 13.5, "magnetic_order": "none", "dimensions_of_bonding": 3, "is_polar": false, "nearest_neighbours_Å": {"In–F": 2.17, "Na–F": 2.33, "La–F": 2.38}, "neighbours": {"Na": "8 F (2 at 2.33, 4 at 2.42 and 2 at 2.48 Å) [NaF₈ cube]", "La": "8 F (4 at 2.38 and 4 at 2.44 Å) [LaF₈ cube]", "In": "8 F (4 at 2.17 and 4 at 2.27 Å) [InF₈ cube]", "F1": "2 La at 2.38 Å and 2 Na at 2.48 Å", "F2": "2 In at 2.27 Å and 2 Na at 2.33 Å", "F3": "1 In at 2.17 Å, 2 Na at 2.42 Å and 1 La at 2.44 Å"}, "shortest_distances_of_other_pairs_Å": {"Na–Na": 3.5, "Na–In": 3.78, "La–In": 3.83, "La–La": 3.86, "In–In": 3.86, "Na–La": 3.94}, "lowest_mixture_of_other_formulas": [{"formula": "Na3InF6", "space_group": "P2_1/c", "share_of_atoms": 0.417, "formation_energy_eV_per_atom": -2.945, "structure_is_from": "the Materials Project"}, {"formula": "LaF3", "space_group": "P-3c1", "share_of_atoms": 0.333, "formation_energy_eV_per_atom": -4.508, "structure_is_from": "the Materials Project"}, {"formula": "NaInF4", "space_group": "P2_1", "share_of_atoms": 0.25, "formation_energy_eV_per_atom": -2.9, "structure_is_from": "our own calculations"}], "energy_above_that_mixture_meV_per_atom": 44}, "notes_on_the_results": {"notes": ["Through its 8 F, Na shares edges with 4 Na, 4 La and 4 In. Through its 8 F, La shares edges with 8 Na, 2 La and 2 In. Through its 8 F, In shares edges with 8 Na, 2 La and 2 In.", "No moments survive from a start with parallel spins.", "The band gap is indirect, from the zone-boundary point k = (0.5, 0, 0) to Γ. The least direct gap lies at Γ. Here k is in the reciprocal axes of the conventional cell."]}, "run_times": {"relaxation_and_ground_state": ["The learned potential PET-MAD, first guess at the structure, which DFT may not use (12 atoms): 14 s on 4 vCPUs (Intel Xeon).", "r²SCAN single point, 2 runs (12 atoms): 14 s (60 k-points, spin-polarised) and 21 s (240 k-points) on 4 vCPUs (Intel Xeon).", "r²SCAN relaxation (12 atoms, 60 k-points, 5 steps): 17 s on 4 vCPUs (Intel Xeon).", "r²SCAN single point with band energies, 2 runs (12 atoms, 60 k-points): 9 s (bands at 8 k-points) and 17 s (bands at 88 k-points) on 4 vCPUs (Intel Xeon).", "Together these used 6.1 vCPU-minutes."]}}